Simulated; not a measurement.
{"formula": "Ba2AgTe", "space_group": "Cmcm", "property": "Bader charges", "method": {"name": "r²SCAN+rVV10, with Bader's analysis of the density", "program": "our DFT code", "known_error": "In our tests on over 100 crystals, our DFT code's and VASP's mean charges of an element differed by 0.01 e in the median, and by about 0.3 e at most, in perchlorates, where our DFT code's match a calculation with all the electrons."}, "notes": ["Sites are numbered by element in the order of the structure's list, and are given only where an element's atoms differ by 0.05 e or more.", "A Bader charge is not an oxidation state: in a salt it's usually smaller, and in an alloy it also counts how the atoms share the space.", "Our own script averages the atoms' charges, and gives any maximum of the density on a bond between two like atoms of a non-metal or metalloid to those atoms.", "Electrons between the atoms, as in an electride, count as an atom's unless the density has a maximum there.", "The values leave out spin–orbit coupling."], "values": {"mean_charges_e": {"Ba": 1.27, "Ag": -1.09, "Te": -1.44}, "charges_of_unlike_sites_e": {"Ba1": 1.17, "Ba2": 1.36}, "mean_basin_volumes_Å3": {"Ba": 32.2, "Ag": 41.5, "Te": 54.8}}, "structure": {"cell": {"a": 4.818, "b": 26.871, "c": 4.968}, "sites": [["Ba", "4c", 0, 0.0611, 0.25], ["Ba", "4c", 0, 0.3177, 0.25], ["Ag", "4c", 0, 0.47, 0.25], ["Te", "4c", 0, 0.1887, 0.25]], "relaxed_in": "r²SCAN+rVV10", "starting_structure": "a calculated one from the Alexandria database"}, "ground_state": {"method": "r²SCAN+rVV10", "program": "our DFT code", "energy_above_hull_meV_per_atom": 66, "magnetic_order": "none"}, "run_times": {"this_property": ["Our DFT code, r²SCAN+rVV10 single point with Bader charges (8 atoms, 280 k-points): 18 s on 16 vCPUs (AMD EPYC)."]}}